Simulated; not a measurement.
{"formula": "PdCu6Ga", "space_group": "P-6m2", "property": "Bader charges", "method": {"name": "r²SCAN, with Bader's analysis of the density", "program": "our DFT code", "known_error": "In our tests on over 100 crystals, our DFT code's and VASP's mean charges of an element differed by 0.01 e in the median, and by about 0.3 e at most, in perchlorates, where our DFT code's match a calculation with all the electrons."}, "notes": ["A Bader charge is not an oxidation state: in a salt it's usually smaller, and in an alloy it also counts how the atoms share the space.", "Our own script averages the atoms' charges, and gives any maximum of the density on a bond between two like atoms of a non-metal or metalloid to those atoms.", "Electrons between the atoms, as in an electride, count as an atom's unless the density has a maximum there."], "structure": {"cell": {"a": 5.181, "c": 4.226}, "sites": [["Pd", "1a", 0, 0, 0], ["Cu", "3j", 0.5017, 0.4983, 0], ["Cu", "3k", 0.8295, 0.1705, 0.5], ["Ga", "1d", "1/3", "2/3", 0.5]], "relaxed_in": "r²SCAN", "starting_structure": "a calculated one from the Alexandria database"}, "values": {"mean_charges_e": {"Pd": -0.43, "Cu": 0.03, "Ga": 0.25}, "mean_basin_volumes_Å3": {"Pd": 15.6, "Cu": 11.6, "Ga": 13.0}}, "ground_state": {"method": "r²SCAN", "program": "our DFT code", "energy_above_hull_meV_per_atom": 65, "magnetic_order": "none"}, "run_times": {"this_property": ["Our DFT code, r²SCAN single point with Bader charges (8 atoms, 1,200 k-points): 48 s on 4 vCPUs (AMD EPYC)."]}}